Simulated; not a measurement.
{"formula": "MnTaMoO6", "space_group": "P4_2nm", "property": "dielectric response", "method": {"name": "r²SCAN+U (U = 1.7 eV on Mn and 2.7 eV on Mo) finite displacements for the vibrations and the Born charges, by forces and Berry phases, and HSE06 perturbation theory for the electronic permittivity, at 0 K, in its magnetic order", "program": "dft", "known_error": "In our tests of this method on magnetic insulators in which HSE06 gave a value, most of them with a U, the electronic permittivity was typically 5% from the measured one (12 crystals, whose mean errors reached 10%), and the static one typically 7% (15, many measured at room temperature, whose mean errors reached 21%), but no tested crystal had a moment on a 4d or 5d metal."}, "notes": ["Perturbation theory here doesn't take r²SCAN with spin, so the electronic permittivity is HSE06's, on the same structure.", "The indices and the reflectance, at normal incidence, hold well below the gap and above the vibrations, and the polarisability is by Clausius and Mossotti's relation. A single permittivity is a mean over directions, and the single index and the reflectance follow from the mean electronic permittivity. The principal indices are listed lowest first, and the birefringence is their spread.", "Tensors have x along a and y in the plane of a and b, and a Born tensor is that of the atom at its site's listed position, with a row for each direction of the field. An element's sites are numbered in the structure's order.", "The listed frequencies are harmonic, at Γ and transverse, with each degenerate set given once. Stability away from Γ wasn't calculated.", "The static permittivity is for a cell that keeps its shape, so it leaves out any part from a piezoelectric strain.", "The values leave out spin–orbit coupling.", "The remaining notes are on the crystal's structure and ground state.", "The gap in r²SCAN+U may be too narrow, but a U on Mo or W can also open a gap in a crystal that is really a metal.", "r²SCAN+U can choose the wrong magnetic order, or give one to a crystal that really has none."], "caution": "Some of these results are doubtful; see the notes after them.", "structure": {"cell": {"a": 4.704, "c": 9.413}, "sites": [["Mn", "2a", 0, 0, 0], ["Ta", "2a", 0, 0, 0.3401], ["Mo", "2a", 0, 0, 0.6674], ["O", "4c", 0.1888, 0.1888, 0.4999], ["O", "4c", 0.2076, 0.2076, 0.8238], ["O", "4c", 0.2142, 0.2142, 0.1812]], "relaxed_in": "r²SCAN+U (U = 1.7 eV on Mn and 2.7 eV on Mo)", "starting_structure": "a calculated one from the Alexandria database"}, "values": {"static_permittivity": 60.4, "electronic_permittivity": 6.22, "ionic_permittivity": 54.2, "refractive_index": 2.49, "principal_refractive_indices": [2.425, 2.527, 2.527], "birefringence": 0.101, "reflectance_below_the_gap": 0.183, "electronic_polarisability_Å3_per_formula_unit": 15.8, "static_permittivity_tensor": [[75.5, 0, 0], [0, 75.5, 0], [0, 0, 30.3]], "electronic_permittivity_tensor": [[6.38, 0, 0], [0, 6.38, 0], [0, 0, 5.88]], "born_charges_e": [{"site": "Mn", "mean": 2.68, "tensor": [[2.71, -0.14, 0], [-0.14, 2.71, 0], [0, 0, 2.61]]}, {"site": "Ta", "mean": 7.79, "tensor": [[7.82, -0.65, 0], [-0.65, 7.82, 0], [0, 0, 7.72]]}, {"site": "Mo", "mean": 7.33, "tensor": [[7.5, -1.74, 0], [-1.74, 7.5, 0], [0, 0, 7.0]]}, {"site": "O1", "mean": -2.66, "tensor": [[-2.04, -0.76, 0.05], [-0.76, -2.04, 0.05], [-0.04, -0.04, -3.88]]}, {"site": "O2", "mean": -3.1, "tensor": [[-3.38, -1.94, -0.7], [-1.94, -3.38, -0.7], [-0.92, -0.92, -2.53]]}, {"site": "O3", "mean": -3.14, "tensor": [[-3.59, -2.26, 1.15], [-2.26, -3.59, 1.15], [0.89, 0.89, -2.25]]}], "infrared_active_frequencies_cm-1": [54, 126, 151, 206, 211, 233, 237, 274, 290, 298, 317, 379, 410, 412, 444, 492, 515, 562, 600, 615, 655, 829], "permittivity_that_each_adds": [17.5, 3.17, 11.9, 2.48, 0.62, 5.45, 3.56, 0.05, 0.02, 1.66, 3.27, 0.02, 0.02, 0.24, 0.13, 3.06, 0.35, 0.59, 0.06, 0.0, 0.07, 0.02], "other_optical_frequencies_cm-1": [113, 134, 201, 203, 229, 252, 311, 406, 406, 425, 468, 593, 623, 696, 847], "highest_polar_longitudinal_frequency_cm-1": 843}, "ground_state": {"method": "r²SCAN+U", "program": "dft", "energy_above_hull_meV_per_atom": 41, "magnetic_order": "antiferromagnetic"}, "notes_on_the_results": {"notes": ["Of the 54.2 that the ions add to the mean permittivity, 17.5 comes from the vibration at 54 cm⁻¹ (kinetic energy 75% Ta and 19% Mo), 11.9 from that at 151 cm⁻¹ (66% O, 16% Ta and 16% Mo) and 5.45 from that at 233 cm⁻¹ (54% O, 20% Mn and 17% Ta). The polar vibrations' mean frequency, weighted by what each adds and taken over inverse squares, is 88 cm⁻¹.", "The lowest optical vibration's kinetic energy is 75% Ta and 19% Mo, and the highest one's 98% O.", "Where the gap without exact exchange is narrow or closed, as it is here, HSE06's electronic permittivity can be far off.", "For comparison, the crystal was relaxed again and calculated wholly in PBEsol, with a U of 3.9 eV on Mn and 4.38 eV on Mo. Its volume there is the same. Its gap on the k-mesh is then 1.24 eV. That gives a mean electronic permittivity of 7.31 and a static one of 53.8, with the lowest vibration at 61 cm⁻¹. That relaxation, and any run in PBEsol with phonons or Berry phases, count in this record's times, but not in its values."]}, "run_times": {"this_property": ["r²SCAN+U finite-difference Γ-point phonons with their ground state (36 atoms, 75 k-points, spin-polarised): 25 min on 16 vCPUs (Intel Xeon).", "r²SCAN+U single point with Berry-phase polarisation, 22 runs (36 atoms, 6×6×6 k-mesh, spin-polarised): 60 s to 8.8 min each on 16 vCPUs, summing to 94 min.", "HSE06 single point (36 atoms, 32 k-points, spin-polarised): 14 min on 16 vCPUs (Intel Xeon).", "HSE06 DFPT permittivity and Born charges with their ground state (36 atoms, 32 k-points, further k-points of its own for the field's response, spin-polarised): 12 min on 32 vCPUs (Intel Xeon).", "PBEsol+U single point, 2 runs (36 atoms, 32 k-points, spin-polarised): 22 to 27 s each on 4 vCPUs (AMD EPYC).", "PBEsol+U single point (36 atoms, 100 k-points, spin-polarised): 20 s on 16 vCPUs (AMD EPYC).", "PBEsol+U search for the lowest filling of the orbitals (36 atoms, 9 k-points, spin-polarised, light settings): 1.7 min on 4 vCPUs (AMD EPYC).", "PBEsol+U relaxation (36 atoms, 32 k-points, spin-polarised, 8 steps): 23 s on 16 vCPUs (AMD EPYC).", "PBEsol+U single point with band energies, 4 runs (36 atoms, 100 k-points, spin-polarised): from 44 s (bands at 30 k-points) to 60 s (bands at 45 k-points) on 16 vCPUs (AMD EPYC), summing to 3.2 min.", "PBEsol+U DFPT Γ-point phonons, permittivity and Born charges with their ground state (36 atoms, 75 k-points, further k-points of its own for the field's response, spin-polarised): 12 min on 16 vCPUs (Intel Xeon).", "Together these used 46 vCPU-hours."]}}